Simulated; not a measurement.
{"formula": "Ca2Ni2In", "space_group": "Immm", "property": "plasma frequency and Fermi velocity", "method": {"name": "r²SCAN", "program": "The DFT code and BoltzTraP2 26.3.1", "known_error": "In our tests on 28 metals, its plasma frequencies missed the measured ones by 13% in the median and were mostly too high, most of all in the magnets Fe and FeSn, at 1.7 and 2.6 times the measured."}, "notes": ["BoltzTraP2 interpolated the bands from 2189 irreducible k-points. The sums over the Fermi surface are at 300 K, without spin–orbit coupling. The plasma frequency is Drude's, unscreened. All electrons are taken to have one mean free path λ, which isn't calculated. Correlations that make electrons heavier are left out."], "caution": "The crystal's structure or ground state is in some doubt; see the notes after the results.", "structure": {"cell": {"a": 4.246, "b": 5.543, "c": 8.841}, "sites": [["Ca", "4i", 0, 0, 0.2992], ["Ni", "4g", 0, 0.2824, 0], ["In", "2b", 0, 0.5, 0.5]], "relaxed_in": "r²SCAN", "starting_structure": "a calculated one from the Alexandria database"}, "values": {"plasma_frequency_eV": 4.31, "rms_fermi_velocity_1e5_m_per_s": 4.67, "resistivity_times_mean_free_path_1e-16_ohm_m2": 13.4, "lowest_plasma_frequency_eV": 3.5, "highest_plasma_frequency_eV": 5.54, "resistivity_times_mean_free_path_along_best_axis_1e-16_ohm_m2": 8.77, "resistivity_times_mean_free_path_along_worst_axis_1e-16_ohm_m2": 18.9}, "ground_state": {"method": "r²SCAN", "program": "dft", "energy_above_hull_meV_per_atom": 51, "magnetic_order": "none"}, "notes_on_the_results": {"notes": ["The plasma frequency is 5.54 eV along a, 3.57 along c and 3.50 along b, with a root mean square of 4.31. On their own k-mesh, these sums have 0.68 states per eV and atom at the Fermi level.", "The resistivity times λ is 8.77 × 10⁻¹⁶ Ω m² along a, 17.6 along c and 18.9 along b, with a harmonic mean of 13.4.", "The remaining notes are on the crystal's structure and ground state.", "Another structure of this formula, one built by analogy with a form of Ca₂Pd₂In, in space group C2/c, lies 18 meV per atom below the crystal."]}, "run_times": {"this_property": ["r²SCAN single point with band energies, 5 runs (5 atoms, 480 k-points): from 17 s (bands at 130 k-points) to 38 s (bands at 320 k-points) on 4 vCPUs, summing to 2.1 min.", "r²SCAN single point with band energies, 2 runs (5 atoms, 480 k-points): 16 s (bands at 908 k-points) and 18 s (bands at 2,189 k-points) on 16 vCPUs.", "BoltzTraP2, band interpolation and Boltzmann transport, 4 runs (5 atoms, 3 bands): from 5 s (130 irreducible k-points) to 28 s (2,189 irreducible k-points) on 4 vCPUs (AMD EPYC), summing to 47 s.", "Together these used 21 vCPU-minutes."]}}